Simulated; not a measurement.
{"formula": "Ra2UTiO6", "space_group": "I4/mmm", "property": "Bader charges", "method": {"name": "r²SCAN+U (U = 1 eV on uranium and 1.4 eV on Ti), with Bader's analysis of the density", "program": "our DFT code", "known_error": "In our tests on over 100 crystals, our DFT code's and VASP's mean charges of an element differed by 0.01 e in the median, and by about 0.3 e at most, in perchlorates, where our DFT code's match a calculation with all the electrons."}, "notes": ["A Bader charge is not an oxidation state: in a salt it's usually smaller, and in an alloy it also counts how the atoms share the space.", "Our own script averages the atoms' charges, and gives any maximum of the density on a bond between two like atoms of a non-metal or metalloid to those atoms.", "The values leave out spin–orbit coupling.", "The remaining notes are on the crystal's structure and ground state.", "Nearly all the compounds of Ra from which the hull is built are copies of like elements' compounds, so a missing competing phase is likelier than usual.", "The ground state's moments on uranium are the spins alone, without the orbital moments that spin–orbit coupling brings. The real moments on uranium, and their order, may be quite different, or they may vanish.", "An order of f orbitals can distort a crystal far more here than it really does.", "In our tests on oxides, the gap in r²SCAN with a U missed measured ones by 0.5 eV on average, and was about as often too wide as too narrow.", "With spin–orbit coupling a gap in r²SCAN+U is usually too narrow, so it needn't be nearer the real one than the gap without.", "r²SCAN+U can choose the wrong magnetic order, or give one to a crystal that really has none."], "structure": {"cell": {"a": 6.063, "c": 8.434}, "sites": [["Ra", "4d", 0, 0.5, 0.25], ["U", "2a", 0, 0, 0], ["Ti", "2b", 0, 0, 0.5], ["O", "4e", 0, 0, 0.2624], ["O", "8h", 0.2498, 0.2498, 0]], "relaxed_in": "r²SCAN+U (U = 1 eV on uranium and 1.4 eV on Ti)", "starting_structure": "a guess, made by putting other elements into another crystal's structure, with its cell estimated from like compounds, by learned potentials and a fit to DFT's volumes"}, "values": {"mean_charges_e": {"Ra": 1.61, "U": 2.72, "Ti": 2.07, "O": -1.34}, "mean_basin_volumes_Å3": {"Ra": 25.1, "U": 14.8, "Ti": 8.4, "O": 13.6}}, "ground_state": {"method": "r²SCAN+U", "program": "our DFT code", "energy_above_hull_meV_per_atom": 0, "magnetic_order": "antiferromagnetic"}, "notes_on_the_results": {"notes": ["The remaining notes are on the crystal's structure and ground state.", "The crystal's relaxation began in space group Fm-3m with 10 atoms in the primitive cell, and didn't keep that symmetry."]}, "run_times": {"this_property": ["Our DFT code, r²SCAN+U single point with Bader charges (20 atoms, 108 k-points, spin-polarised): 20 s on 16 vCPUs (Intel Xeon)."]}}